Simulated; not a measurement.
{"formula": "Ba5Ge2Te2", "space_group": "Cmce", "property": "refractive index and optical absorption", "method": {"name": "r²SCAN+rVV10 by independent particles, moved to HSE06's gap, without excitons, local fields, phonons or spin–orbit coupling", "program": "dft", "known_error": "In our tests on 54 crystals with direct gaps over 1.2 eV, it missed the refractive index measured below the gap by 3% on average, while Abbe numbers were about a quarter too high, and absorption near the edge was often only half the measured."}, "notes": ["If p, d or f levels of Te form a band edge, spin–orbit coupling mixes them, which can brighten a weak or forbidden transition, though not one that parity forbids, and can shrink the spread between polarisations.", "Coordinates of k are in the reciprocal axes of the conventional cell.", "The remaining notes are on the crystal's structure and ground state.", "Without spin–orbit coupling, a narrow gap in r²SCAN+rVV10 of a compound of Sb, Te, Hg or Tl can be too wide as well as too narrow."], "structure": {"cell": {"a": 17.398, "b": 8.875, "c": 8.884}, "sites": [["Ba", "4a", 0, 0, 0], ["Ba", "16g", 0.1322, 0.1714, 0.3307], ["Ge", "8f", 0, 0.1088, 0.6081], ["Te", "8d", 0.2042, 0, 0]], "relaxed_in": "r²SCAN+rVV10", "starting_structure": "a guess, made by putting other elements into another crystal's structure, and relaxing or resizing it with learned potentials"}, "values": {"refractive_index_at_long_wavelengths": 3.24, "electronic_permittivity": 10.5, "refractive_index_at_589_nm": 3.43, "refractive_index_at_589_nm_by_polarisation": {"along a": 3.29, "along b": 3.37, "along c": 3.64}, "birefringence_at_long_wavelengths": 0.274, "birefringence_at_589_nm": 0.35, "abbe_number": null, "onset_of_direct_absorption_at_1_per_μm_eV": 0.81, "onset_above_band_gap_eV": 0.03, "onset_of_direct_absorption_at_10_per_μm_eV": 1.37, "direct_absorption_at_589_nm_per_μm": 20, "efficiency_of_an_ideal_solar_cell_0.5_μm_thick_by_direct_absorption_percent": 24.6}, "ground_state": {"method": "r²SCAN+rVV10", "program": "dft", "energy_above_hull_meV_per_atom": 0, "magnetic_order": "none"}, "notes_on_the_results": {"notes": ["Every transition is moved up by 0.26 eV, which makes the least direct gap 0.81 eV, as in HSE06. The band gap in HSE06 is 0.79 eV, and without phonons nothing is absorbed between the two.", "The transition across r²SCAN+rVV10's least direct gap, at a point near k = (0, 0.52, 0.44), is weak: its Kane energy 2|p|²/m is 0.35 eV, as a mean over polarisations (0.00 along a, 0.39 along b and 0.66 along c). That is summed over the 2 transitions within about 0.03 eV of the lowest. The first transition at that point whose mean Kane energy is 1 eV or more lies 1.55 eV higher.", "Some polarisation reaches 1 per μm at 0.81 eV, and at 1.13 eV all of them do, a spread of 0.32 eV. By axis, it is first reached at 1.13 eV along a, 0.81 eV along b and 0.81 eV along c.", "Up to 8 eV, the mean ε₂, smoothed by 0.1 eV, has peaks of 11 at 2.4 eV and 8.9 at 4.0 eV.", "Light of 589 nm lies above the direct gap, so the index there is the real part of a complex one, which we haven't tested and which can change fast with the wavelength. The mean index doesn't rise from 656 nm to 486, where it is 3.32 and 2.76, so it has no Abbe number.", "Sunlight (AM1.5G) offers 55.2 mA/cm² above the band gap of 0.79 eV, of which a film 500 nm thick on a mirror, with no reflection at its front, absorbs 52.9. With only the radiative loss of a perfect absorber with that gap, a film's efficiency would be 24.6%.", "The onsets share the error of HSE06's gap. In our tests on 27 semiconductors to which it gave under 1 eV, HSE06 missed the measured gap by 0.2 eV on average."]}, "run_times": {"this_property": ["HSE06 single point with band energies (18 atoms, 3×3×3 k-mesh, bands at 8 k-points): 49 s on 32 vCPUs (Intel Xeon).", "r²SCAN+rVV10 single point with independent-particle optics (18 atoms, 48 k-points, 24-point k-mesh for the optics, 275 bands, k·p interpolation between the k-points): 42 s on 16 vCPUs (AMD EPYC).", "r²SCAN+rVV10 single point with independent-particle optics (18 atoms, 48 k-points, 1 k-point for the optics, 82 empty bands): 32 s on 16 vCPUs (Intel Xeon).", "Together these used 46 vCPU-minutes."]}}